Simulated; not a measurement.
{"material": "amorphous La₄₁Si₄₀Zr₁₉ oxide", "nominal_atomic_percent": {"La": 14.67, "O": 64.22, "Si": 14.31, "Zr": 6.8}, "how_its_cells_were_made": "The learned potential PET-MAD-S 1.6 cooled 6 melts of about 100 atoms (starting temperature 3800 to 4400 K) at 84 to 97 K/ps, with its pressure corrected to DFT's, to 45% of their starting temperature, and then to 300 K in a few ps. VASP, in r²SCAN+rVV10 without spin, then relaxed each glass's atoms and volume at 0 K. Springs kept the hot anions from pairing. So fast a quench leaves more disorder than a real glass has, and the composition may really crystallise or unmix.", "cell": "Number 3 of 6. One cell's values scatter about the glass's.", "atoms_in_the_cell": {"La": 16, "O": 66, "Si": 15, "Zr": 6}, "structure": {"method": "A learned potential's quench, last relaxed in r²SCAN+rVV10 by our DFT code.", "cubic_cell_side_angstrom": 11.352, "positions_angstrom": {"La": [[3.57, 9.61, 0.2], [11.25, 1.6, 6.48], [7.36, 7.25, 9.03], [1.08, 10.1, 3.29], [3.38, 6.55, 9.3], [6.39, 4.09, 11.24], [8.98, 4.69, 5.64], [6.58, 9.62, 3.15], [1.73, 3.5, 4.14], [10.45, 3.47, 1.88], [4.03, 1.97, 9.62], [5.82, 1.93, 5.6], [10.57, 8.92, 11.02], [4.77, 9.9, 7.78], [4.71, 1.36, 2.13], [3.63, 7.22, 4.97]], "O": [[5.96, 3.23, 9.02], [2.52, 4.23, 8.56], [10.81, 11.03, 9.74], [11.32, 7.5, 7.01], [3.3, 4.08, 2.01], [8.61, 5.25, 0.85], [6.88, 3.98, 6.62], [10.28, 7.21, 1.55], [6.17, 6.51, 11.06], [3.85, 0.5, 6.68], [3.33, 1.76, 0.38], [1.84, 7.77, 3.39], [7.98, 0.03, 9.3], [6.94, 0.61, 3.69], [4.38, 0.05, 4.21], [5.89, 8.22, 5.07], [10.56, 5.09, 7.93], [8.13, 2.6, 4.71], [7.59, 7.41, 1.88], [11.05, 10.95, 1.46], [8.76, 3.1, 10.85], [7.94, 6.77, 6.41], [9.28, 1.36, 2.57], [0.96, 6.33, 9.22], [10.88, 3.28, 4.92], [5.04, 11.13, 9.75], [9.1, 1.6, 7.76], [4.28, 3.07, 4.08], [8.76, 0.24, 0.24], [2.62, 9.78, 5.4], [4.37, 8.51, 9.66], [5.18, 8.26, 1.51], [2.45, 6.08, 0.49], [1.19, 8.6, 0.73], [9.23, 10.43, 7.18], [11.06, 9.69, 5.39], [1.79, 0.75, 4.74], [10.7, 4.89, 10.87], [0.65, 5.03, 2.58], [1.12, 11.09, 7.57], [4.65, 5.73, 3.62], [2.04, 0.15, 10.14], [9.37, 0.23, 4.88], [4.09, 4.37, 10.8], [1.91, 2.83, 6.48], [2.97, 8.03, 7.25], [6.79, 8.85, 7.4], [0.97, 2.17, 2.38], [8.16, 5.19, 9.58], [2.5, 11.06, 1.78], [7.18, 8.92, 11.08], [8.31, 9.1, 5.13], [4.43, 3.51, 7.06], [5.89, 3.7, 2.17], [6.79, 0.27, 6.92], [11.27, 2.41, 8.84], [1.12, 9.17, 9.13], [8.75, 10.1, 2.4], [9.06, 5.59, 3.38], [2.73, 5.26, 5.98], [5.59, 10.75, 1.27], [10.95, 1.89, 0.1], [9.86, 7.46, 9.25], [6.06, 1.71, 0.0], [1.63, 3.62, 11.2], [5.45, 5.76, 8.19]], "Si": [[6.46, 7.75, 0.67], [9.48, 11.32, 1.67], [4.66, 4.27, 3.02], [5.8, 4.24, 7.77], [8.41, 1.23, 3.97], [2.86, 4.01, 6.98], [0.96, 10.8, 9.16], [3.15, 0.02, 5.28], [9.51, 10.1, 5.61], [8.18, 0.25, 7.71], [2.86, 4.49, 0.48], [8.9, 6.42, 2.02], [9.14, 4.69, 10.71], [7.23, 8.14, 6.0], [10.96, 6.64, 8.34]], "Zr": [[1.24, 9.02, 6.97], [1.06, 6.83, 1.84], [1.41, 1.2, 0.73], [0.61, 4.17, 9.4], [9.68, 1.45, 9.93], [6.68, 11.22, 10.96]]}}, "density": {"method": "The volume that VASP's r²SCAN+rVV10 gave after the learned potential's quench.", "known_error": "It was 4% from the measured density (root mean square) in 45 oxide glasses and dense films.", "g_per_cm3": 4.82}, "thermal_conductivity": {"method": "Calculated by the harmonic theory of Allen and Feldman, in r²SCAN+rVV10 without spin, by our plane-wave PAW DFT code. That relaxed the cell's atoms again at its volume, to 0.003 eV/Å, and found its force constants by perturbation theory, at 500 eV and Γ. They were interpolated to 4×4×4 wavevectors, with the long-ranged forces of the Born charges. A mode's diffusivity sums its couplings to the others by the heat flux, and we gave that sum's delta function a Gaussian's standard deviation of 1.1 meV, which is four spacings of the lower half of the modes. The modes have Bose–Einstein statistics, and the structure is frozen at every temperature. Anharmonicity, the long free paths of sound waves, any electrons' heat and a film's interfaces are left out.", "known_error": "It usually reads low, and it failed its check on films. For about 55 bulk oxide glasses at room temperature, it gave a median 0.8 of the measured value, and 0.65 to 1.1 for eight in ten. About a quarter of those were measured as diffusivities, which we multiplied by our own heat capacities. For 19 oxide and nitride films the median was 0.8 too, but that range was 0.5 to 1.6, and it predicted the changes between one laboratory's films no better than assuming none. In–Zn and In–Ga–Zn oxides read 0.45 to 0.75, and no oxide of Hf or Zr could be checked. Other temperatures are nearly unchecked, and the cold values can be much lower still, as Si₃N₄'s was at 100 K.", "at_300_k_w_per_m_k": 0.62, "along_x_y_and_z_at_300_k_w_per_m_k": [0.583, 0.642, 0.635], "by_temperature_w_per_m_k": {"100 K": 0.344, "150 K": 0.455, "200 K": 0.53, "250 K": 0.582, "300 K": 0.62, "400 K": 0.669, "500 K": 0.698, "600 K": 0.716}}, "dielectric_response": {"method": "Perturbation theory in r²SCAN+rVV10 by our DFT code, on a shifted 2×2×2 mesh, with the ions' part from the harmonic modes at Γ. One soft mode can dominate that part in a cell.", "known_error": "These weren't themselves checked against measurements. In 356 oxide cells both constants were a median 2% above those of a method in VASP, whose static constant erred by about 25% against measured oxides. That one was 1.6 to 1.8 times too high for five of nine films with much La or Zr, and only 0.4 to 0.6 of the four highest measured constants, those of Nb₂O₅, SrTa₂O₆, LaLuO₃ and a bismuth borate.", "electronic_dielectric_constant": 3.5, "static_dielectric_constant": 16.1, "mean_born_charges_e": {"La": 4.11, "O": -2.17, "Si": 3.26, "Zr": 4.76}}, "run_times": ["r²SCAN+rVV10 relaxation, perturbation theory with a field and Allen–Feldman sums in our DFT code (103 atoms): 709 s on 16 vCPUs (AMD EPYC)."]}